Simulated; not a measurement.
{"fragment": "CH3CH2O", "formula": "C2H5O", "covered_by": "C2H5*, 5 in the cell, or 4.9 a nm²", "face": "Ru(0001)", "about": "Part of a network of reactions for the thermal atomic layer deposition of Ru on itself. The slab was cut from the crystal at rev-vdW-DF2's lattice (a = 2.711, c = 4.276 Å), and is 6.4 Å thick, with its lowest 50% of atoms held. In rev-vdW-DF2's tests of this slab with Cl, CO and an adatom, a finer k-mesh than the energies' moved an energy of adsorption by up to 0.01 eV (0.5%), a wider cell (where the site was the same) by 0.01 eV (0.6%), and more held layers by 0.07 eV (3.3%), where the percentages are of those energies' mean size.", "method": "Plane-wave PAW DFT in our DFT code. rev-vdW-DF2 made the structures and vibrations, from starts that learned potentials proposed, and r²SCAN+rVV10, optB88-vdW and RPBE are single points on those structures. optB88-vdW is close kin to rev-vdW-DF2, so their agreement shows little. RPBE has no dispersion, so it binds large fragments too weakly, to the slab and to each other. A star marks what is adsorbed. Energies are electronic, with no zero-point energy unless they say so. PET-MAD ran with D3 dispersion. The slab is Ru64, with its lowest 32 atoms held, in a cell of 1.02 nm² by 25 Å, with a dipole correction. Its k-mesh is 2×2 shifted for structures and 3×3 shifted for energies, which are extrapolated from a Gaussian smearing of 0.2 eV. Each energy had a search for lower electronic states. rev-vdW-DF2's also tested for a magnet, and the other methods have spin only where it found one. In a bond or a structure the slab's atoms are marked (s) and the layer's (l), and z is from the slab's highest atom under the layer alone. Atoms count as bonded within 1.22 times the sum of their covalent radii plus 0.1 Å, and hollows of different stacking aren't told apart. Wavenumbers are with the slab held still, so by the reduced mass the stretch of a bond to one of its atoms is too low, by up to about half where that atom is much the lighter. The layer is held still too, so the stretch of a heavy atom's bond to one of its light atoms can be several times too low. The layer's copies are spectators, and whatever the equation names is added to them. Every structure has that same count, which stay whole on the slab but are arranged anew, and its energy is taken against the layer alone, as its own search arranged it, which needn't be the lowest way. What is added can squeeze the spectators into the rest of a small cell, which can cost more than on a wide face at this coverage. Only a metal atom that is added, bare or in a complex, may bond to spectators, and not if one of its ligands is their like. Any other bond to one counts as another species, and so as another step. Whether such a layer would form, or last at a process's temperature, isn't tested here.", "the_layer_alone_in_rev-vdW-DF2": {"copies_by_their_bonds": {"C to 3 Ru; H to 1 Ru": 2, "C to 2 Ru": 1, "C to 3 Ru; H to 1 Ru (×2)": 1, "C to 1 Ru": 1}}, "known_errors": ["Against 9 binding energies of H, O and small molecules on Ru, Rh and Ir, derived from measurements, the mean absolute error was 0.33 eV (29% of the mean size) in rev-vdW-DF2, 0.49 (43%) in r²SCAN+rVV10, 0.33 (29%) in optB88-vdW and 0.29 (25%) in RPBE. In rev-vdW-DF2, all of them were too strong. RPBE's error is mostly that of NH₃ and two alkanes, which it binds too weakly or not at all. In rev-vdW-DF2, 7 differences between them of over 0.2 eV (0.61 on average) were 25% off, and 100% had the right sign. So rev-vdW-DF2 missed our pass mark (0.2 eV and 25%, with differences under 50% off and 85% right in sign). Trends between faces are barely tested. No measured case had a halogen, a precursor or a large ligand, or was on Mo or a compound.", "That check is of clean faces. Among spectators only two values were checked, water's binding among O on Ru and CO's barrier to burning among O on Rh (with 0.44 of a layer, against the measured 0.5), and the mean absolute error was 0.18 eV (20% of the mean size) in rev-vdW-DF2, 0.33 (37%) in r²SCAN+rVV10, 0.18 (21%) in optB88-vdW and 0.27 (30%) in RPBE. These are too few for a pass.", "A lower arrangement may exist. A fragment that is no step's reactant has seldom had such a start.", "Of 161 random states and tops on covered faces, a search twice as long from another seed found one lower by over 0.1 eV for 29 (18%), by 1.12 eV at most, and only a higher one for 25. It found one for 1 of the 2 that had none.", "In 14 random cases with no spin in the narrower cells, VASP's r²SCAN+rVV10 gave the saddles' heights over their two ends within 0.008 eV of this program's on average (1.0% of their mean size), and 0.04 eV at worst."], "search": "The learned potential PET-MAD relaxed 72 starts, and then 32 changes to the lowest. Some were set aside, as a spectator broke up (6 starts). Another learned potential relaxed the lowest again. DFT relaxed 5 of the proposed structures.", "reaction": "2 CH4(g) + H2O(g) → CH3CH2O* + 2.5 H2(g)", "its_energy_eV": {"covered": {"rev-vdW-DF2": 1.06, "r²SCAN+rVV10": 1.09, "optB88-vdW": 0.87, "RPBE": 2.54, "range": "1.67 eV, 120% of their mean size (0.22 eV without RPBE)", "signs": "agree"}, "clean": {"rev-vdW-DF2": 0.7, "r²SCAN+rVV10": 0.72, "optB88-vdW": 0.62, "RPBE": 1.83}}, "rise_from_the_clean_face_eV": {"rev-vdW-DF2": 0.36, "r²SCAN+rVV10": 0.37, "optB88-vdW": 0.25, "RPBE": 0.7, "range": "0.45 eV, 107% of their mean size (0.12 eV without RPBE)", "signs": "agree"}, "in_rev-vdW-DF2": {"bonded": "O to 3 Ru", "bonded_on_the_clean_face": "O to 3 Ru", "bonds_to_the_slab_Å": {"O8–Ru(s)": [2.13, 2.21, 2.3]}, "own_bonds_Å": {"C1–H2": 1.1, "C1–H3": 1.1, "C1–H4": 1.1, "C1–C5": 1.51, "C5–H6": 1.1, "C5–H7": 1.1, "C5–O8": 1.44}, "bader_charge_e": -0.51, "bader_charges_e": {"C1": 0.03, "H2": 0.01, "H3": -0.0, "H4": -0.0, "C5": 0.49, "H6": 0.01, "H7": 0.0, "O8": -1.03}, "work_function_eV": {"the_layer_alone": 3.69, "with_it": 3.57}, "wavenumbers_cm-1": "99 105 165 194 206 226 311 482 781 852 1005 1068 1117 1243 1321 1351 1423 1432 1448 2911 2945 2947 3013 3028", "to_the_nearest_spectators_Å": ["H3–H(l) 2.10", "H2–H(l) 2.20", "H7–H(l) 2.30"], "structure_Å": "C1 0.00 0.00 3.83; H2 0.88 -0.65 3.75; H3 0.31 1.03 3.60; H4 -0.35 -0.03 4.88; C5 -1.11 -0.45 2.91; H6 -1.40 -1.49 3.12; H7 -2.01 0.17 3.03; O8 -0.71 -0.39 1.53; Ru(s) -1.89 -1.15 -0.07; Ru(s) 0.76 -1.16 -0.06; Ru(s) -0.54 1.16 -0.04; H(l) 1.01 2.96 3.13; H(l) 1.80 -1.96 2.23; H(l) -3.32 1.59 1.77"}, "run_times": ["a search for a fragment's layers with the learned potential PET-MAD (141 atoms): 2,943 s on 16 vCPUs (AMD EPYC).", "anneals by molecular dynamics, and relaxations with a learned potential, and not DFT (99 atoms): 108 s on one shared H100.", "relaxations with a learned potential, and not DFT, 2 runs (99 to 107 atoms): 2 s each on one shared H100.", "rev-vdW-DF2 relaxation of a slab in our DFT code, 10 runs (99 to 107 atoms): 84 to 445 s each on 16 vCPUs (AMD EPYC, Intel Xeon).", "rev-vdW-DF2 single point on a slab in our DFT code, with a search for lower electronic states, 3 runs (99 to 107 atoms): 53 to 1,047 s each on 16 vCPUs (AMD EPYC, Intel Xeon).", "a search for a fragment's poses with the learned potential PET-MAD (72 atoms): 322 s on 16 vCPUs (AMD EPYC).", "a search for a fragment's poses among spectators with the learned potential PET-MAD (107 atoms): 574 s on 16 vCPUs (Intel Xeon).", "r²SCAN+rVV10 single point on a slab in our DFT code, with a search for lower electronic states, 2 runs (99 to 107 atoms): 129 to 364 s each on 16 vCPUs (AMD EPYC, Intel Xeon).", "optB88-vdW single point on a slab in our DFT code, with a search for lower electronic states, 2 runs (99 to 107 atoms): 46 to 84 s each on 16 vCPUs (AMD EPYC, Intel Xeon).", "RPBE single point on a slab in our DFT code, with a search for lower electronic states, 2 runs (99 to 107 atoms): 39 to 156 s each on 16 vCPUs (AMD EPYC, Intel Xeon).", "rev-vdW-DF2 force constants of an adsorbate by finite differences in our DFT code, 2 runs (107 atoms): 382 to 716 s each on 16 vCPUs (AMD EPYC, Intel Xeon)."]}